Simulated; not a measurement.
{"formula": "La3Cu2Ga4", "space_group": "Cm", "property": "relaxed structure and formation energy", "method": {"name": "r²SCAN", "program": "dft", "known_error": "On alloys and other crystals with few anions or none in our tests, it missed measured formation enthalpies by 0.05 eV per atom and volumes by 1.5% on average. Its competing phases and elements may have used any of our builds. Put on one zero, their energies agreed within 0.13 meV per atom in nine of ten, but about one magnetic run in fifty ended in another state."}, "notes": ["A learned potential took the relaxation's first steps, and DFT finished it. No distortion of lower symmetry was looked for, except any that an order of spins or orbitals brings, so the crystal may be unstable against one.", "The hull is built from a list of measured and predicted phases of these elements, in the same method. Most of those were relaxed by a learned potential and then loosely by DFT, which in a few left the potential's cell as it was.", "In our tests the cohesive energies of 22 transition metals missed by 0.4 eV per atom on average, and a compound carries its elements' errors in proportion.", "The states at the Fermi level are averaged over about 0.1 eV.", "A label such as La1 counts that element's sites, in the structure's order.", "The formation energy is relative to double hcp La, fcc Cu and α-Ga.", "Our list of phases has no other structure of this formula, so none was compared."], "structure": {"cell": {"a": 10.908, "b": 4.546, "c": 16.759, "beta": 108.43}, "sites": [["La", "2a", 0, 0, 0], ["La", "2a", 0.0262, 0, 0.4813], ["La", "2a", 0.3274, 0, 0.6562], ["La", "2a", 0.3656, 0, 0.1429], ["La", "2a", 0.666, 0, 0.3392], ["La", "2a", 0.6961, 0, 0.8075], ["Cu", "2a", 0.2518, 0, 0.9422], ["Cu", "2a", 0.5869, 0, 0.6101], ["Cu", "2a", 0.7636, 0, 0.5292], ["Cu", "2a", 0.915, 0, 0.2737], ["Ga", "2a", 0.0346, 0, 0.6672], ["Ga", "2a", 0.1009, 0, 0.2049], ["Ga", "2a", 0.3261, 0, 0.4757], ["Ga", "2a", 0.3631, 0, 0.3293], ["Ga", "2a", 0.4306, 0, 0.8686], ["Ga", "2a", 0.6701, 0, 0.1468], ["Ga", "2a", 0.6976, 0, 0.9962], ["Ga", "2a", 0.9991, 0, 0.8109]], "relaxed_in": "r²SCAN", "before_relaxation": {"source": "a guess, made by putting other elements into another crystal's structure, and relaxing or resizing it with learned potentials", "space_group": "Cm", "cell": {"a": 10.841, "b": 4.538, "c": 16.793, "beta": 107.71}, "sites": [["La", "2a", 0, 0, 0], ["La", "2a", 0.0236, 0, 0.4805], ["La", "2a", 0.3221, 0, 0.6578], ["La", "2a", 0.3616, 0, 0.1434], ["La", "2a", 0.6602, 0, 0.3411], ["La", "2a", 0.6908, 0, 0.8095], ["Cu", "2a", 0.2454, 0, 0.9409], ["Cu", "2a", 0.5771, 0, 0.6059], ["Cu", "2a", 0.769, 0, 0.535], ["Cu", "2a", 0.9071, 0, 0.2732], ["Ga", "2a", 0.0211, 0, 0.6628], ["Ga", "2a", 0.0972, 0, 0.2082], ["Ga", "2a", 0.3277, 0, 0.4781], ["Ga", "2a", 0.3544, 0, 0.3284], ["Ga", "2a", 0.427, 0, 0.8704], ["Ga", "2a", 0.6702, 0, 0.1511], ["Ga", "2a", 0.6935, 0, 0.9967], ["Ga", "2a", 0.998, 0, 0.8123]]}}, "values": {"formation_energy_eV_per_atom": -0.581, "energy_above_hull_meV_per_atom": 30, "cohesive_energy_eV_per_atom": 4.02, "band_gap_eV": 0.0, "states_at_fermi_level_per_eV_per_atom": 0.47, "unenhanced_sommerfeld_coefficient_mJ_per_K2_per_mol_of_atoms": 1.11, "density_g_per_cm3": 6.93, "volume_Å3_per_atom": 21.9, "magnetic_order": "none", "dimensions_of_bonding": 3, "is_polar": true, "nearest_neighbours_Å": {"Ga–Ga": 2.56, "Cu–Ga": 2.58, "La–Cu": 3.02, "La–Ga": 3.02}, "neighbours": {"La1": "9 Ga at 3.09 to 3.43 Å, 3 Cu (1 at 3.19 and 2 at 3.43 Å) and 4 La (1 at 3.83, 2 at 3.91 and 1 at 3.95 Å)", "La2": "6 Cu at 3.06 to 3.35 Å, 6 Ga at 3.09 to 3.46 Å and 4 La (1 at 3.65, 1 at 3.90 and 2 at 3.93 Å)", "La3": "7 Ga at 3.02 to 3.51 Å, 5 Cu (2 at 3.04, 1 at 3.16 and 2 at 3.37 Å) and 4 La (1 at 3.65, 2 at 3.99 and 1 at 4.02 Å)", "La4 and La6": "3 Cu at 3.08 to 3.20 Å, 9 Ga at 3.13 to 3.42 Å and 4 La at 3.83 to 4.02 Å", "La5": "4 Cu (1 at 3.02, 1 at 3.24 and 2 at 3.46 Å), 8 Ga at 3.12 to 3.31 Å and 4 La (1 at 3.84, 1 at 3.90 and 2 at 3.93 Å)", "Cu1": "4 Ga (2 at 2.58, 1 at 2.62 and 1 at 2.93 Å) and 6 La at 3.13 to 3.43 Å", "Cu2": "3 Ga (2 at 2.60 and 1 at 3.02 Å), 1 Cu at 2.68 Å and 6 La at 3.06 to 3.37 Å", "Cu3": "3 Ga (2 at 2.61 and 1 at 3.13 Å), 1 Cu at 2.68 Å and 6 La at 3.02 to 3.35 Å", "Cu4": "4 Ga (2 at 2.59, 1 at 2.63 and 1 at 2.84 Å) and 6 La at 3.08 to 3.46 Å", "Ga1 and Ga3": "1 Ga at 2.56 to 2.61 Å, 3 Cu (2 at 2.60 to 2.61 and 1 at 3.02 to 3.13 Å) and 6 La at 3.02 to 3.34 Å", "Ga2": "1 Cu at 2.63 Å, 3 Ga (2 at 2.67 and 1 at 2.96 Å) and 6 La at 3.12 to 3.36 Å", "Ga4 and Ga7": "2 Cu at 2.58 to 2.59 Å, 2 Ga (1 at 2.61 to 2.64 and 1 at 2.96 to 3.02 Å) and 6 La at 3.13 to 3.46 Å", "Ga5": "1 Cu at 2.62 Å, 3 Ga (2 at 2.67 and 1 at 3.02 Å) and 6 La at 3.09 to 3.38 Å", "Ga6": "3 Ga (1 at 2.64 and 2 at 2.67 Å), 1 Cu at 2.84 Å and 6 La at 3.13 to 3.43 Å", "Ga8": "3 Ga (1 at 2.56 and 2 at 2.67 Å), 1 Cu at 2.93 Å and 6 La at 3.14 to 3.51 Å"}, "lowest_mixture_of_other_formulas": [{"formula": "LaGa2", "space_group": "P6/mmm", "share_of_atoms": 0.667, "formation_energy_eV_per_atom": -0.819, "structure_is_from": "the Materials Project"}, {"formula": "LaCu2", "space_group": "P6/mmm", "share_of_atoms": 0.333, "formation_energy_eV_per_atom": -0.195, "structure_is_from": "the Materials Project"}], "energy_above_that_mixture_meV_per_atom": 30}, "notes_on_the_results": {"notes": ["No lower state came from starting with parallel or opposed spins."]}, "run_times": {"relaxation_and_ground_state": ["The learned potential PET-MAD, first guess at the structure, which DFT may not use (18 atoms): 12 s on 4 vCPUs (AMD EPYC).", "r²SCAN single point (18 atoms, 25 k-points, spin-polarised): 90 s on 4 vCPUs (AMD EPYC).", "r²SCAN single point, 13 runs (18 atoms): from 26 s (120 k-points, light settings) to 75 s (120 k-points, spin-polarised, light settings) on 16 vCPUs (Intel Xeon), summing to 11 min.", "r²SCAN relaxation (18 atoms, 120 k-points, 6 steps): 96 s on 16 vCPUs (Intel Xeon).", "r²SCAN single point with band energies (18 atoms, 120 k-points, bands at 178 k-points): 49 s on 16 vCPUs (AMD EPYC).", "Together these used 3.7 vCPU-hours."]}}